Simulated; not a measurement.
{"formula": "CsTlCuCl4", "space_group": "P2_1/m", "property": "electric field gradients and quadrupole couplings", "method": {"name": "r²SCAN+U+rVV10 (U = 3 eV on Cu)", "program": "dft", "known_error": "In our tests on 74 crystals, none a known magnet or with a U, 83 quadrupole couplings lay typically 10% from the measured ones, but small ones can be far off, and in four salts with nearly degenerate d orbitals Fe's Mössbauer splittings were mostly 1.6 to 3 times too large."}, "notes": ["The gradients are for atoms at rest. Vzz is the tensor's principal value of largest size. A coupling is the size of eQVzz/h, for the isotope's tabulated quadrupole moment Q (Stone, IAEA, INDC(NDS)-0833, 2021). A site's number counts its element's sites in the structure's order.", "Spin–orbit coupling is left out, which can move the gradients at and beside Tl. In our tests it moved some heavy elements' by next to nothing, and Bi's in Bi₂Se₃ by over half.", "We haven't compared a gradient at Tl with measurement, so the known error doesn't cover it.", "The gradients are those of the magnetic state, whose order, uneven filling of the orbitals or slight distortion can give a site a gradient or an asymmetry that the structure's symmetry forbids. Where it makes a site's atoms differ, the largest is given. An NQR line leaves out the hyperfine field of that order, which would split it.", "The remaining notes are on the crystal's structure and ground state.", "In our tests on five chlorides and bromides, the gap in r²SCAN with a U was up to 1.5 eV too narrow.", "r²SCAN+U+rVV10 can choose the wrong magnetic order, or give one to a crystal that really has none.", "Where Cu is beyond divalent, the gap and the moments can be false: r²SCAN with a U gave both to LaCuO₃, whose films are paramagnetic metals (Wang et al., arXiv:2504.07369, 2025)."], "caution": "The crystal's structure or ground state is in some doubt; see the notes after the results.", "values": {"sites": {"Cs": {"Vzz_1e21_V_per_m2": -0.46, "asymmetry": 0.1, "isotope": "133Cs", "quadrupole_coupling_size_MHz": 0.038, "highest_NQR_line_MHz": 0.008}, "Tl": {"Vzz_1e21_V_per_m2": 8.1, "asymmetry": 0.33}, "Cu": {"Vzz_1e21_V_per_m2": -16.6, "asymmetry": 0.46, "Vzz_axis": "at 68° to its shortest bond (to Cl)", "isotope": "63Cu", "quadrupole_coupling_size_MHz": 88.5, "highest_NQR_line_MHz": 45.7}, "Cl1": {"Vzz_1e21_V_per_m2": 10.1, "asymmetry": 0.51, "isotope": "35Cl", "quadrupole_coupling_size_MHz": 19.9, "highest_NQR_line_MHz": 10.4}, "Cl2": {"Vzz_1e21_V_per_m2": 12.8, "asymmetry": 0.22, "isotope": "35Cl", "quadrupole_coupling_size_MHz": 25.4, "highest_NQR_line_MHz": 12.8}, "Cl3": {"Vzz_1e21_V_per_m2": 10.3, "asymmetry": 0.25, "isotope": "35Cl", "quadrupole_coupling_size_MHz": 20.4, "highest_NQR_line_MHz": 10.3}}}, "structure": {"cell": {"a": 6.093, "b": 7.271, "c": 9.347, "beta": 100.46}, "sites": [["Cs", "2e", 0.248, 0.25, 0.4111], ["Tl", "2e", 0.6723, 0.25, 0.9671], ["Cu", "2e", 0.1129, 0.25, 0.7949], ["Cl", "2e", 0.1996, 0.25, 0.0397], ["Cl", "2e", 0.8063, 0.25, 0.625], ["Cl", "4f", 0.2682, 0.5182, 0.7473]], "relaxed_in": "r²SCAN+U+rVV10 (U = 3 eV on Cu)", "starting_structure": "a calculated one from the Alexandria database"}, "ground_state": {"method": "r²SCAN+U+rVV10", "program": "dft", "energy_above_hull_meV_per_atom": 37, "magnetic_order": "antiferromagnetic"}, "notes_on_the_results": {"notes": ["By Löwdin's projections, Cu's d orbitals hold 9.40 electrons, and dxy + dx²−y² − (dxz + dyz)/2 − dz² is −0.54, with z along the axis of Vzz. These counts move charge from anions to cations, so they compare only between sites with like neighbours, and to about 0.03 electron. A positive imbalance makes Vzz more positive, but uneven p orbitals, which aren't counted, often outweigh it.", "The remaining notes are on the crystal's structure and ground state.", "The electrons with a U may settle in several states, and this is the lowest that a search found in this cell."]}, "run_times": {"this_property": ["r²SCAN+U+rVV10 single point with electric field gradients (28 atoms, 48 k-points, spin-polarised): 88 s on 16 vCPUs (Intel Xeon).", "r²SCAN+U+rVV10 single point (28 atoms, 48 k-points, spin-polarised): 92 s on 16 vCPUs (Intel Xeon).", "Together these used 48 vCPU-minutes."]}}